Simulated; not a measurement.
{"formula": "TlHgAuTe2", "space_group": "P2/c", "property": "orbital make-up of the electronic states", "method": {"name": "r²SCAN+rVV10, with Löwdin's projections of the states", "program": "our DFT code", "known_error": "In our tests on 61 crystals, our DFT code and VASP agreed within 0.05 eV on a centre and 1 point on a share nine times in ten, but another choice of orbitals often changes a share by 10 to 60% of itself, and typically moves a centre by 0.1 eV, or by 0.3 for an early metal's d and 0.7 for a metal's p."}, "notes": ["Our DFT code projects the states on free atoms' orbitals, made orthogonal by Löwdin's method, and our own script averages over energy, so counts and shares are approximate.", "A shell's centre is the mean energy of the middle 80% of its filled states, over all its element's atoms, and its marks are the means around their 10% and 90% points. Its count includes its share of the bonds, so a formally empty shell has one too.", "Energies are from the Fermi level, and states are counted down to −12 eV, or −17 for Tl 6s, Tl 6p, Hg 5d, Te 5s and Te 5p. A shell may have gaps between its marks, so its centre is a mean and needn't be a level. Weight in a distant band can pull a mark far out, and the centre too.", "Densities of states are of both spins, and are converged to about 5%, except beside narrow peaks and in dips. Those at the Fermi level are averaged over about 0.1 eV, so beside a steep edge they take in its tail.", "The rest of the states lies in shells that aren't named, such as most elements' outer s, or in no orbital, as between the atoms. Most metals' empty p shells aren't projected on, so their neighbours' counts and shares take in part of that weight."], "caution": "The crystal's structure or ground state is in some doubt; see the notes after the results.", "values": {"filled_shells": {"Tl 6s": {"electrons_per_atom": 1.9, "centre_eV": -5.26, "lower_mark_eV": -7.3, "upper_mark_eV": -1.2}, "Tl 6p": {"electrons_per_atom": 1.3, "centre_eV": null, "lower_mark_eV": null, "upper_mark_eV": -1.2}, "Hg 5d": {"electrons_per_atom": 10.0, "centre_eV": -7.09, "lower_mark_eV": -7.3, "upper_mark_eV": -6.4}, "Au 5d": {"electrons_per_atom": 9.7, "centre_eV": -4.07, "lower_mark_eV": -5.3, "upper_mark_eV": -2.9}, "Te 5s": {"electrons_per_atom": 1.9, "centre_eV": -11.3, "lower_mark_eV": -12.1, "upper_mark_eV": -6.6}, "Te 5p": {"electrons_per_atom": 4.5, "centre_eV": -2.65, "lower_mark_eV": -6.1, "upper_mark_eV": -0.8}}, "states_at_the_fermi_level_per_eV_per_atom": 0.026, "mean_states_per_eV_per_atom_in_ranges_from_the_fermi_level": {"−1.5 to 0 eV": 0.44, "−0.3 to 0 eV": 0.14, "0 to 0.3 eV": 0.01, "0 to 1.5 eV": 0.2}, "shares_at_the_fermi_level_percent": {"Te 5p": 64, "Tl 6s": 15, "Tl 6p": 8, "Au 5d": 3, "Hg 5d": 2, "the rest": 8}, "states_at_the_fermi_level_per_eV_per_atom_of_its_element": {"Tl 6s": 0.019, "Tl 6p": 0.01, "Hg 5d": 0.003, "Au 5d": 0.004, "Te 5s": 0.0, "Te 5p": 0.041}}, "structure": {"cell": {"a": 5.148, "b": 7.565, "c": 8.183, "beta": 99.74}, "sites": [["Tl", "2e", 0, 0.4209, 0.25], ["Hg", "2f", 0.5, 0.0097, 0.25], ["Au", "2b", 0.5, 0.5, 0], ["Te", "4g", 0.2347, 0.2025, 0.9676]], "relaxed_in": "r²SCAN+rVV10", "starting_structure": "a calculated one from the Alexandria database"}, "ground_state": {"method": "r²SCAN+rVV10", "program": "our DFT code", "energy_above_hull_meV_per_atom": 55, "magnetic_order": "none"}, "notes_on_the_results": {"notes": ["Part of Tl 6p lies far down, among the s bands, which pull its lower mark down to −11.1 eV, and can pull its centre too, which comes out at −4.03 eV, so neither is given as a value.", "Within 1.5 eV of the Fermi level the density of states, per eV and atom and averaged over about 0.1 eV, is highest (0.67) at the lower end of that range. Within 1.5 eV of the Fermi level it is lowest (0.010) at +0.10 eV.", "These states are calculated without spin–orbit coupling, which would split Au 5d, Hg 5d, Te 5p and Tl 6p.", "The remaining notes are on the crystal's structure and ground state.", "The ground state's bands, in r²SCAN+rVV10, touch or overlap only slightly, and that functional can close a real gap."]}, "run_times": {"this_property": ["Our DFT code, r²SCAN+rVV10 single point with density of states (10 atoms, 175 k-points, 936-point k-mesh for the density of states): 61 s on 16 vCPUs (Intel Xeon)."]}}